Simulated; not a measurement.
{"material": "amorphous SiO₂/largely crystalline HfO₂ with an oxide layer of 50% Ta and 50% Y", "family": "dipole layers between amorphous silica and largely crystalline hafnia", "design": {"dopant": "Y", "codopant": "Ta", "share": 50}, "added_cations_1e14_per_cm2": {"Ta": 3.63, "Y": 3.63}, "method": "Learned potentials made this structure. NEP89 quenched the two films, and PET-MAD relaxed them, and then, with every mass set to 25 u, melted the middle of the stack at 5000 K, held it at 3200 K for 4.5 ps, cooled it to 1400 K in 9 ps and then to 100 K, and relaxed it. r²SCAN at 500 eV (PAW, Γ point, dipole correction) then relaxed it for up to 12 steps, towards 0.12 eV/Å. Atoms tagged 0 stayed where the potentials put them, and those tagged 2 moved as one body. The undoped stacks' and crystalline oxides' values were calculated beforehand in the DFT code, with the same PAW files. A threshold shift is the vacuum step of a blank, which is the same stack with a layer of HfO₂, less this stack's.", "check_against_measurements": "This method missed its check: for six elements, differences between mean shifts were 0.32 V off, where 0.25 was allowed and predicting no change gives 0.44. That supports a large change's direction, and not its size. The other quantities are unchecked. Measured with Y alone, in other stacks: −0.14 V for 0.1 nm of its oxide, and −0.22 V for 0.7 nm (Zheng et al., IEEE Transactions on Electron Devices, 2022).", "limits": "There is no silicon channel, gate metal or fixed charge, and the layer was put at the interface by hand. The potentials have no explicit long-range electrostatics. PET-MAD's energies favour large dipoles more than r²SCAN's do, so it probably exaggerates differences between layers. The slab's free faces can set its gap. The melt's height is fixed by an assumed volume for each oxide, which the added thickness mostly repeats.", "note": "This is one small glass. Its step scatters from glass to glass by 0.6 to 1.2 V, depending on the layer, so only the mean of many is a prediction. A state's shares are as the DFT code divides it among the atoms, and another division would give other shares.", "zero_of_the_shifts": "The blank only adds HfO₂ to HfO₂, which should shift nothing, yet its vacuum step lies 0.26 ± 0.05 V from that of the stack with no layer, for an unknown cause. So the zero of these shifts is unsure by about that much, and those from the blank were mostly more negative than the measured ones. This layer's mean shift is negative from the blank and positive from the stack with no layer, so the calculation doesn't show which way it moves a threshold.", "threshold_shift_of_all_cells_V": {"mean": -0.255, "standard_error": 0.076, "cells": 125, "mean_from_the_stack_with_no_layer": 0.014}, "r2SCAN": {"vacuum_step_hafnia_less_silica_eV": -0.163, "slab_gap_eV": 3.599, "highest_filled_state_shares": {"Si": 0.0, "O": 0.94, "Hf": 0.06, "Ta": 0.0, "Y": 0.0}, "lowest_empty_state_shares": {"Si": 0.03, "O": 0.43, "Hf": 0.05, "Ta": 0.43, "Y": 0.06}, "threshold_shift_V": -1.23, "largest_force_left_eV_per_angstrom": 0.099, "dopants": {"Ta": {"effective_coordination_number": 4.76, "oxygen_bond_angstrom": 1.914, "share_of_its_oxygens_on_Si": 0.22, "share_of_its_oxygens_on_Hf": 0.39}, "Y": {"effective_coordination_number": 4.53, "oxygen_bond_angstrom": 2.205, "share_of_its_oxygens_on_Si": 0.0, "share_of_its_oxygens_on_Hf": 0.62}}, "Si_O_Si_bridges": 46, "oxygens_on_one_Si": 4, "O_O_bonds": 0}, "structure_from_the_learned_potentials": {"cell_angstrom": [10.5, 10.5, 29.0], "elements": "Si O O O O O O O O O Si Si O Si O O O O O Si O O Si Si Si O O Si O O O O O Si Si Si Si O O O Si O Si O O Si O Si O O O O O O O Si Si O O Si O Si Si O O Si O O O O O Si Hf Hf O Hf Hf O O O Hf O Hf O O O O O O O O O O O Hf Hf O O O O O O O O O O O Hf O O O Hf O Hf Hf O Hf O O Hf O Hf Hf O O Hf O O Hf O O Hf Hf O Hf O O O Hf O Hf O O Hf O O O O Ta O O O O Y O Ta O O O Ta Y O O Y Ta O O Y", "tags": "010010000000111110100001100110100011110101010110101010110010011000011110111212122212222222211122112221121221121212111212122211122111212111121221111111111111111111111111", "positions_angstrom": [[1.001, 0.464, 6.036], [0.618, 9.605, 10.081], [0.733, 9.462, 5.41], [10.414, 1.648, 5.695], [2.602, 9.068, 11.752], [9.079, 9.995, 8.374], [3.467, 5.588, 7.249], [7.79, 6.24, 5.048], [2.524, 7.428, 5.423], [0.857, 7.606, 7.361], [3.625, 1.691, 6.5], [9.263, 5.832, 5.631], [10.404, 1.527, 9.607], [4.151, 9.369, 11.357], [6.848, 1.31, 12.064], [7.468, 3.856, 11.95], [7.196, 6.504, 11.457], [1.061, 4.887, 7.598], [3.847, 1.521, 19.746], [0.24, 6.236, 7.991], [2.949, 3.075, 6.987], [9.174, 3.035, 7.728], [0.988, 7.881, 5.759], [7.983, 5.138, 11.098], [2.185, 4.573, 10.964], [4.939, 6.402, 5.1], [7.831, 2.153, 5.67], [0.351, 2.069, 11.057], [10.292, 6.602, 9.483], [4.55, 7.909, 7.18], [4.974, 1.649, 10.175], [6.599, 3.22, 7.728], [0.977, 0.293, 7.642], [2.572, 4.368, 7.861], [7.949, 2.349, 11.516], [0.012, 0.073, 8.907], [0.011, 6.463, 11.065], [7.354, 8.936, 10.224], [10.41, 6.859, 5.039], [5.223, 8.217, 11.758], [3.802, 6.824, 6.215], [7.883, 2.29, 9.9], [9.294, 2.764, 6.104], [7.917, 4.804, 9.506], [5.089, 1.95, 5.832], [6.392, 7.704, 10.738], [2.851, 4.32, 9.482], [7.906, 3.385, 8.705], [0.937, 3.542, 10.997], [3.947, 0.714, 7.734], [4.457, 0.162, 12.306], [9.305, 6.053, 7.255], [1.576, 1.094, 11.521], [6.349, 5.993, 7.21], [1.564, 6.064, 11.15], [5.241, 1.522, 11.798], [7.565, 9.588, 8.704], [6.233, 4.165, 5.274], [10.053, 7.709, 11.946], [6.339, 5.727, 5.604], [6.504, 0.295, 8.478], [4.956, 0.515, 8.992], [1.253, 9.982, 11.538], [2.498, 0.951, 5.588], [7.126, 8.416, 7.685], [6.422, 2.822, 6.141], [9.533, 4.225, 5.379], [9.51, 5.292, 11.615], [5.634, 7.079, 9.467], [3.022, 4.456, 12.317], [4.372, 9.702, 9.789], [5.906, 7.376, 7.916], [1.951, 2.888, 19.86], [8.825, 2.774, 19.766], [3.472, 5.225, 15.106], [8.914, 6.992, 23.533], [5.517, 8.265, 19.72], [1.91, 8.246, 21.948], [3.838, 9.241, 20.225], [1.914, 0.271, 22.143], [3.663, 9.658, 22.432], [5.413, 8.246, 21.95], [6.944, 5.352, 18.532], [0.166, 5.842, 23.956], [3.663, 3.035, 23.903], [8.913, 5.519, 22.147], [0.163, 8.282, 23.905], [5.412, 2.996, 21.947], [7.159, 3.034, 23.902], [7.162, 8.284, 23.908], [3.664, 0.595, 23.957], [8.573, 9.834, 14.489], [0.568, 0.522, 16.372], [10.436, 9.539, 20.41], [3.663, 4.407, 22.432], [0.163, 9.657, 22.435], [3.644, 4.049, 20.295], [7.361, 6.953, 19.644], [0.164, 3.034, 23.901], [7.162, 0.595, 23.961], [1.914, 2.997, 21.947], [7.218, 9.432, 20.163], [0.402, 4.277, 20.164], [3.664, 5.844, 23.959], [5.14, 6.711, 18.314], [8.912, 8.246, 21.95], [5.415, 0.271, 22.143], [0.172, 0.203, 18.829], [5.651, 3.745, 18.106], [5.412, 5.521, 22.144], [6.984, 1.227, 16.661], [7.163, 9.657, 22.437], [1.727, 9.402, 18.372], [1.915, 6.991, 23.53], [5.324, 2.845, 19.902], [9.084, 1.397, 18.12], [7.367, 0.011, 18.258], [8.912, 0.27, 22.148], [0.074, 3.014, 15.859], [5.414, 1.742, 23.53], [5.566, 7.135, 15.43], [8.913, 1.742, 23.532], [5.413, 6.992, 23.533], [7.162, 5.845, 23.957], [5.382, 9.781, 18.307], [3.433, 10.442, 18.543], [7.034, 1.65, 19.609], [0.164, 0.594, 23.957], [1.914, 1.744, 23.53], [1.733, 3.644, 17.855], [5.674, 9.769, 14.618], [3.902, 6.614, 16.583], [7.162, 4.408, 22.432], [3.114, 8.367, 16.076], [0.164, 4.408, 22.431], [7.262, 8.869, 16.862], [7.059, 4.182, 20.287], [8.866, 4.316, 18.445], [9.062, 8.114, 19.868], [1.916, 5.522, 22.14], [0.372, 5.197, 18.233], [3.659, 8.285, 23.902], [8.912, 2.996, 21.948], [6.487, 3.127, 16.28], [0.49, 8.056, 14.828], [2.402, 2.448, 14.681], [10.124, 6.008, 16.565], [10.406, 6.945, 19.076], [6.84, 8.439, 15.17], [4.671, 2.69, 12.669], [5.015, 3.082, 15.108], [0.321, 9.938, 12.842], [9.198, 9.347, 18.219], [0.902, 7.973, 16.991], [8.026, 3.111, 14.997], [9.721, 8.547, 13.68], [0.079, 1.764, 20.162], [9.486, 2.046, 11.988], [2.14, 6.292, 17.572], [3.615, 3.703, 14.009], [3.643, 10.123, 14.892], [8.276, 7.245, 14.256], [1.819, 1.376, 18.438], [9.069, 1.3, 15.648], [1.599, 2.128, 16.507], [7.183, 5.117, 16.523], [3.38, 0.854, 16.578], [8.87, 5.137, 15.168]]}, "structure_after_r2SCAN": {"cell_angstrom": [10.5, 10.5, 29.0], "elements": "Si O O O O O O O O O Si Si O Si O O O O O Si O O Si Si Si O O Si O O O O O Si Si Si Si O O O Si O Si O O Si O Si O O O O O O O Si Si O O Si O Si Si O O Si O O O O O Si Hf Hf O Hf Hf O O O Hf O Hf O O O O O O O O O O O Hf Hf O O O O O O O O O O O Hf O O O Hf O Hf Hf O Hf O O Hf O Hf Hf O O Hf O O Hf O O Hf Hf O Hf O O O Hf O Hf O O Hf O O O O Ta O O O O Y O Ta O O O Ta Y O O Y Ta O O Y", "tags": "010010000000111110100001100110100011110101010110101010110010011000011110111212122212222222211122112221121221121212111212122211122111212111121221111111111111111111111111", "positions_angstrom": [[1.001, 0.464, 6.036], [0.682, 9.6, 10.068], [0.733, 9.462, 5.41], [10.414, 1.648, 5.695], [2.67, 9.139, 11.777], [9.079, 9.995, 8.374], [3.467, 5.588, 7.249], [7.79, 6.24, 5.048], [2.524, 7.428, 5.423], [0.857, 7.606, 7.361], [3.625, 1.691, 6.5], [9.263, 5.832, 5.631], [10.362, 1.483, 9.577], [4.208, 9.406, 11.353], [6.975, 1.255, 12.017], [7.602, 3.87, 11.973], [7.255, 6.516, 11.451], [1.061, 4.887, 7.598], [4.37, 1.13, 19.612], [0.24, 6.236, 7.991], [2.949, 3.075, 6.987], [9.174, 3.035, 7.728], [0.988, 7.881, 5.759], [8.073, 5.158, 11.106], [2.219, 4.432, 10.929], [4.939, 6.402, 5.1], [7.831, 2.153, 5.67], [0.375, 2.062, 10.981], [10.364, 6.591, 9.491], [4.55, 7.909, 7.18], [5.016, 1.643, 10.121], [6.599, 3.22, 7.728], [0.977, 0.293, 7.642], [2.572, 4.368, 7.861], [8.037, 2.359, 11.52], [0.021, 0.037, 8.906], [0.181, 6.422, 11.05], [7.362, 8.938, 10.22], [10.41, 6.859, 5.039], [5.238, 8.218, 11.748], [3.802, 6.824, 6.215], [7.895, 2.306, 9.903], [9.294, 2.764, 6.104], [7.97, 4.807, 9.513], [5.089, 1.95, 5.832], [6.417, 7.699, 10.741], [2.93, 4.244, 9.454], [7.906, 3.385, 8.705], [0.869, 3.551, 10.765], [3.947, 0.714, 7.734], [4.596, 0.202, 12.291], [9.305, 6.053, 7.255], [1.622, 1.124, 11.444], [6.349, 5.993, 7.21], [1.72, 5.968, 11.112], [5.393, 1.534, 11.71], [7.565, 9.588, 8.704], [6.233, 4.165, 5.274], [10.4, 7.716, 11.914], [6.339, 5.727, 5.604], [6.504, 0.295, 8.478], [4.962, 0.504, 8.97], [1.296, 10.012, 11.536], [2.498, 0.951, 5.588], [7.126, 8.416, 7.685], [6.422, 2.822, 6.141], [9.533, 4.225, 5.379], [9.6, 5.342, 11.622], [5.656, 7.072, 9.468], [2.867, 4.093, 12.344], [4.391, 9.698, 9.776], [5.906, 7.376, 7.916], [2.506, 2.515, 19.707], [9.37, 2.398, 19.599], [3.834, 4.955, 14.992], [9.469, 6.576, 23.358], [6.063, 7.877, 19.557], [2.466, 7.83, 21.773], [4.365, 8.822, 20.055], [2.469, -0.145, 21.968], [4.218, 9.242, 22.257], [5.968, 7.83, 21.775], [7.472, 4.947, 18.367], [0.721, 5.426, 23.781], [4.218, 2.619, 23.728], [9.468, 5.103, 21.971], [0.718, 7.866, 23.73], [5.967, 2.579, 21.772], [7.714, 2.618, 23.727], [7.718, 7.868, 23.733], [4.22, 0.179, 23.782], [8.944, 9.527, 14.645], [1.072, 0.2, 16.251], [10.965, 9.123, 20.226], [4.218, 3.991, 22.257], [0.718, 9.241, 22.259], [4.204, 3.655, 20.122], [7.888, 6.548, 19.473], [0.719, 2.618, 23.726], [7.717, 0.179, 23.786], [2.469, 2.581, 21.772], [7.765, 9.029, 19.987], [0.921, 3.883, 19.968], [4.219, 5.428, 23.784], [5.652, 6.324, 18.178], [9.467, 7.83, 21.775], [5.97, -0.146, 21.967], [0.68, -0.173, 18.678], [6.171, 3.335, 17.925], [5.967, 5.105, 21.968], [7.465, 0.915, 16.54], [7.718, 9.241, 22.261], [2.228, 9.038, 18.218], [2.47, 6.575, 23.355], [5.868, 2.433, 19.737], [9.596, 1.038, 17.969], [7.867, -0.354, 18.113], [9.467, -0.146, 21.972], [0.568, 2.738, 15.841], [5.969, 1.326, 23.355], [6.035, 6.695, 15.259], [9.468, 1.326, 23.357], [5.968, 6.576, 23.357], [7.717, 5.429, 23.781], [5.891, 9.465, 18.187], [3.944, 10.053, 18.426], [7.573, 1.241, 19.482], [0.719, 0.178, 23.782], [2.469, 1.328, 23.355], [2.338, 3.286, 17.715], [6.116, 9.373, 14.528], [4.398, 6.271, 16.502], [7.717, 3.992, 22.257], [3.656, 8.034, 16.046], [0.719, 3.991, 22.256], [7.645, 8.357, 16.857], [7.6, 3.777, 20.106], [9.384, 3.936, 18.253], [9.58, 7.723, 19.684], [2.471, 5.106, 21.965], [0.883, 4.786, 18.02], [4.214, 7.869, 23.727], [9.467, 2.58, 21.773], [6.899, 2.774, 16.047], [1.061, 7.988, 14.711], [2.832, 2.069, 14.564], [10.669, 5.658, 16.341], [10.892, 6.54, 18.846], [7.277, 8.048, 15.126], [4.994, 2.887, 12.388], [5.39, 2.758, 14.885], [0.36, 9.989, 12.836], [9.703, 8.98, 18.032], [1.399, 7.593, 16.87], [8.481, 2.754, 14.808], [10.129, 8.384, 13.721], [0.608, 1.376, 20.009], [9.569, 2.05, 11.969], [2.64, 5.903, 17.423], [3.903, 3.458, 13.908], [4.096, 9.773, 14.817], [8.789, 6.969, 14.213], [2.337, 1.003, 18.306], [9.57, 1.027, 15.586], [2.113, 1.782, 16.412], [7.668, 4.73, 16.349], [3.905, 0.529, 16.467], [9.36, 4.765, 15.013]]}, "run_times": ["melt and quench of 2 cells with the learned potential PET-MAD, 64 runs (168 atoms): 2,266 to 6,217 s each on 4 vCPUs (AMD EPYC, Intel Xeon).", "r²SCAN relaxation, 128 runs (168 atoms): 132 to 744 s each on 16 vCPUs (AMD EPYC, Intel Xeon).", "HSE06 single point, 4 runs (168 atoms): 416 to 631 s each on 16 vCPUs (AMD EPYC)."]}